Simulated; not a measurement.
{"formula": "CoAl", "space_group": "Pm-3m", "property": "the elastic constants, and the bulk, shear and Young's moduli, in HSE06+D3", "method": {"name": "small strains in HSE06, starting from the crystal as relaxed in HSE06+D3", "program": "dft", "run_in": "HSE06+D3", "in_general": "The crystal is relaxed in HSE06, with D3 dispersion if its ground state is in HSE06+D3 or has layers, chains or molecules, and strained slightly along each independent direction, in its magnetic order. Each cell's atoms are relaxed on a coarse k-mesh, and r²SCAN's change of stress on a fine one corrects for that, except in magnetic, correlated or nearly gapless insulators. The moduli are Hill's means at 0 K. The DFT code relaxes the crystal and each strained cell's atoms, and gives the stresses. Our own scripts combine them and fit the constants.", "caveats": ["Those differ slightly, which adds to the error of any difference between the runs, and can by itself fail a check."]}, "caution": "Some of these results are doubtful; see the notes after them.", "structure": {"cell": {"a": 2.818}, "sites": [["Co", "1a", 0, 0, 0], ["Al", "1b", 0.5, 0.5, 0.5]], "relaxed_in": "HSE06+D3", "starting_structure": "a calculated one from the Open Quantum Materials Database"}, "values": {"bulk_modulus_in_HSE06+D3_in_GPa": 138, "shear_modulus_in_HSE06+D3_in_GPa": 149, "Young's_modulus_in_HSE06+D3_in_GPa": 329}, "notes_on_the_results": {"notes": ["The DFT code strained the relaxed crystal in HSE06+D3. Its largest moment is 1.15 μB. Its stresses are corrected for a coarse k-mesh by runs of r²SCAN+rVV10. r²SCAN has next to no gap there, so that correction is rough. HSE06 is poor for d metals. In a magnetic alloy or element, HSE06+D3 has several states of the d orbitals, and one of lower symmetry may lie below this one. In our tests in HSE06 one did in four of eight such metals, by 0.04 to 0.21 eV per atom.", "Elastic constants in GPa (atoms relaxed under strains of about 2%, averaged over magnetic domains): C₁₁ = 302, C₁₂ = 56.6, C₄₄ = 170.", "A polycrystal, by Hill's mean: bulk modulus 138 GPa, shear modulus 149 GPa, Young's modulus 329 GPa, Poisson's ratio 0.10.", "With 1,053 k-points on the coarse mesh in place of 512, the bulk and shear moduli are 135 and 145 GPa, and single strains' stiffnesses move by up to 5%.", "Held at the hybrid's lattice and not its own, and with its atoms relaxed, r²SCAN+rVV10 gives a bulk modulus of 191 GPa and a shear modulus of 144 GPa."], "on_the_method": {"caveats": ["The DFT code strained the relaxed crystal in HSE06+D3. Its largest moment is 1.15 μB. Its stresses are corrected for a coarse k-mesh by runs of r²SCAN+rVV10.", "With 1,053 k-points on the coarse mesh in place of 512, the bulk and shear moduli are 135 and 145 GPa, and single strains' stiffnesses move by up to 5%.", "r²SCAN has next to no gap there, so that correction is rough. HSE06 is poor for d metals. In a magnetic alloy or element, HSE06+D3 has several states of the d orbitals, and one of lower symmetry may lie below this one. In our tests in HSE06 one did in four of eight such metals, by 0.04 to 0.21 eV per atom."]}}, "run_times": {"this_calculation": ["r²SCAN+rVV10 relaxation in a fixed cell for the elastic constants, 10 runs (4 atoms, 9,025 k-points, spin-polarised, 1 step): 13 to 54 s each on 16 vCPUs (AMD EPYC), summing to 5.1 min.", "HSE06+D3 relaxation in a fixed cell for the elastic constants, 5 runs (4 atoms, 512 k-points, spin-polarised, 1 step): 1.9 to 3.6 min each on 16 vCPUs (AMD EPYC), summing to 14 min.", "r²SCAN+rVV10 single point for the elastic constants, 18 runs (4 atoms, spin-polarised): from 3 s (512 k-points) to 10 s (1,053 k-points) on 4 vCPUs (AMD EPYC), summing to 2.2 min.", "r²SCAN+rVV10 single point for the elastic constants, 10 runs (4 atoms, 9,025 k-points, spin-polarised): 10 to 57 s each on 16 vCPUs, summing to 4.2 min.", "HSE06+D3 single point for the elastic constants, 4 runs (4 atoms, 1,053 k-points, spin-polarised): 4.8 to 17 min each on 16 vCPUs, summing to 46 min.", "Together these used 19 vCPU-hours."]}}